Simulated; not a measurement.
{"formula": "LaFePdSb2", "space_group": "P2_1/m", "property": "electric field gradients and quadrupole couplings", "method": {"name": "r²SCAN", "program": "our DFT code", "known_error": "In our tests on 74 crystals, none a known magnet or with a U, 83 quadrupole couplings lay typically 10% from the measured ones, but small ones can be far off, and in four salts with nearly degenerate d orbitals Fe's Mössbauer splittings were mostly 1.6 to 3 times too large."}, "notes": ["The gradients are for atoms at rest. Vzz is the tensor's principal value of largest size. A coupling is the size of eQVzz/h, for the isotope's tabulated quadrupole moment Q (Stone, IAEA, INDC(NDS)-0833, 2021). A site's number counts its element's sites in the structure's order.", "Spin–orbit coupling is left out, which can move the gradients at and beside Sb. In our tests it moved some heavy elements' by next to nothing, and Bi's in Bi₂Se₃ by over half.", "The gradient at Pd is what is left of large parts that cancel. In our repeats of gradients over 0.3 × 10²¹ V/m² that passed our other checks, our DFT code's and VASP's sizes differed by over a quarter at 3 of 36 sites of Pd and 12 of 55 of Pt.", "The gradients are those of the magnetic state, whose order, uneven filling of the orbitals or slight distortion can give a site a gradient or an asymmetry that the structure's symmetry forbids. Where it makes a site's atoms differ, the largest is given. An NQR line leaves out the hyperfine field of that order, which would split it.", "The remaining notes are on the crystal's structure and ground state.", "r²SCAN puts the magnetic metals Cr, Fe and Co too low in energy beside many of their compounds, so one that has been made can seem unstable, most of all where that element is among its competing phases.", "r²SCAN can give a metal moments that are too large, or that the real one lacks, and can choose the wrong order."], "caution": "Some of these results are doubtful; see the notes after them.", "structure": {"cell": {"a": 4.718, "b": 4.781, "c": 9.89, "beta": 91.1}, "sites": [["La", "2e", 0.2379, 0.25, 0.2576], ["Fe", "2e", 0.1911, 0.25, 0.893], ["Pd", "2e", 0.7073, 0.25, 0.4964], ["Sb", "2e", 0.2223, 0.25, 0.6364], ["Sb", "2e", 0.7108, 0.25, 0.0074]], "relaxed_in": "r²SCAN", "starting_structure": "a calculated one from the Open Quantum Materials Database"}, "values": {"sites": {"La": {"Vzz_1e21_V_per_m2": -3.36, "asymmetry": 0.0, "isotope": "139La", "quadrupole_coupling_size_MHz": 16.7, "highest_NQR_line_MHz": 3.58}, "Fe": {"Vzz_1e21_V_per_m2": -3.83, "asymmetry": 0.89}, "Pd": {"Vzz_1e21_V_per_m2": 1.53, "asymmetry": 0.05, "isotope": "105Pd", "quadrupole_coupling_size_MHz": 24.4, "highest_NQR_line_MHz": 7.31}, "Sb1": {"Vzz_1e21_V_per_m2": -5.15, "asymmetry": 0.05, "Vzz_axis": "at 39° to its shortest bond (to Fe)", "isotope": "121Sb", "quadrupole_coupling_size_MHz": 67.6, "highest_NQR_line_MHz": 20.3}, "Sb2": {"Vzz_1e21_V_per_m2": -13.1, "asymmetry": 0.96, "Vzz_axis": "at 35° to its shortest bond (to Fe)", "isotope": "121Sb", "quadrupole_coupling_size_MHz": 172, "highest_NQR_line_MHz": 45.9}}}, "ground_state": {"method": "r²SCAN", "program": "our DFT code", "energy_above_hull_meV_per_atom": 131, "magnetic_order": "antiferromagnetic"}, "notes_on_the_results": {"notes": ["By Löwdin's projections, Sb1's p orbital along the axis of Vzz holds 1.24 electrons, and the two across it 1.23 each on average; Sb2's p orbital along the axis of Vzz holds 1.32 electrons, and the two across it 1.18 each on average. These counts move charge from anions to cations, so they compare only between sites with like neighbours, and to about 0.03 electron. In our tests an imbalance of under 0.2 electron followed the gradient poorly.", "At La, Fe and Pd, a coarser mesh of k-points may change the gradient by up to a quarter, or by 0.04 × 10²¹ V/m² where it is small.", "Where the asymmetry is near 1, Vzz's sign and axis say little.", "The remaining notes are on the crystal's structure and ground state.", "The crystal's relaxation began in space group P4/nmm with 10 atoms in the primitive cell, and didn't keep that symmetry.", "The pattern of the opposed spins is in doubt, since the order that was lowest in rougher runs seems to lack a change of structure by which the ground state gained."]}, "run_times": {"this_property": ["Our DFT code, r²SCAN single point with electric field gradients, 2 runs (20 atoms, spin-polarised): 1.7 min (210 k-points) and 8.4 min (450 k-points) on 16 vCPUs.", "Our DFT code, r²SCAN single point (20 atoms, 256 k-points, spin-polarised): 6.4 min on 16 vCPUs (Intel Xeon).", "Together these used 4.4 vCPU-hours."]}}